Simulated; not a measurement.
{"formula": "HfMoGa6", "space_group": "P4/mmm", "property": "magnetic moments under pressure", "method": {"name": "r²SCAN, from cells of slightly less and more volume with the shape and atoms relaxed, at 0 K", "program": "dft", "known_error": "In our tests of r²SCAN on three strongly magnetic metals, the net moment's fall with pressure was within 12% of the measured one in two of them, but three times too small in YFe₂, and in 29 crystals whose d ln m/d ln V was 1 or more, another meta-GGA found no magnetic order in half, and typically differed by a factor of two in the rest."}, "notes": ["The values leave out spin–orbit coupling."], "caution": "Some of these results are doubtful; see the notes after them.", "structure": {"cell": {"a": 3.804, "c": 8.734}, "sites": [["Hf", "1a", 0, 0, 0], ["Mo", "1d", 0.5, 0.5, 0.5], ["Ga", "1b", 0, 0, 0.5], ["Ga", "1c", 0.5, 0.5, 0], ["Ga", "4i", 0, 0.5, 0.2559]], "relaxed_in": "r²SCAN", "starting_structure": "a calculated one, made by putting other elements into a structure from the Materials Project or the Crystallography Open Database and relaxing it with the learned potential PET-OMat"}, "values": {"log_moment_slope_with_log_volume": null, "hydrostatic_bulk_modulus_GPa": 121}, "ground_state": {"method": "r²SCAN", "program": "dft", "energy_above_hull_meV_per_atom": 50, "magnetic_order": "ferromagnetic"}, "notes_on_the_results": {"notes": ["With 2% less and more volume (steps of 0.02 in ln V), and the shape and atoms relaxed, in the same magnetic order, the pressure changes by +2.64 and −2.19 GPa, which is a bulk modulus of 121 GPa. Each 1% of volume changes a by 0.32% and c by 0.36%.", "The moments are too weak for a slope, at 0.045 μB per atom. From the squeezed cell to the stretched one, the integral of the spin density's size is 0.036, 0.045 and 0.087 μB per atom.", "In this method a strain lowers the structure's energy, so it is mechanically unstable, and these results are for it with its symmetry kept.", "The remaining notes are on the crystal's structure and ground state.", "DFT often gives a metal weak moments that the real one lacks, so this one's may not be real."]}, "run_times": {"this_property": ["r²SCAN relaxation in a fixed cell, 7 runs (16 atoms, 392 k-points, spin-polarised): from 29 s (1 step) to 2.2 min (5 steps) on 16 vCPUs (AMD EPYC), summing to 6.8 min."]}}